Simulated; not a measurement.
{"formula": "TlGaTe2", "space_group": "I4/mcm", "property": "relaxed structure and ground state", "method": {"name": "r²SCAN", "program": "dft", "spin_orbit_shift_from": {"band gap": "r²SCAN+SOC", "formation energy": "r²SCAN+SOC"}, "in_general": "The crystal is relaxed with density functional theory in a plane-wave PAW code, using r²SCAN, a meta-GGA functional, with spin. DFT starts from a learned potential's guess (PET-MAD or PET-OMat) where that lies near the starting structure, and from the starting structure too where the guess goes far. A few collinear magnetic orders are tried wherever a moment survives, and the relaxation keeps the starting symmetry unless such an order lowers it. All this is at 0 K, for perfectly ordered crystals, without zero-point energy, spin–orbit coupling, a Hubbard U or long-range dispersion forces."}, "values": {"volume_Å3_per_atom": 31.76, "density_g_per_cm3": 6.92, "formation_energy_eV_per_atom": -0.457, "cohesive_energy_eV_per_atom": 2.82, "band_gap_eV": 0.88, "least_direct_gap_eV": 0.88, "formation_energy_with_spin_orbit_eV_per_atom": -0.417, "band_gap_with_spin_orbit_eV": 0.68, "magnetic_order": "none"}, "structure": {"cell": {"a": 8.591, "c": 6.885}, "sites": [["Tl", "4a", 0, 0, 0.25], ["Ga", "4b", 0, 0.5, 0.25], ["Te", "8h", 0.1664, 0.6664, 0]], "relaxed_in": "r²SCAN", "starting_structure": "a measured one from the Crystallography Open Database", "before_relaxation": {"space_group": "I4/mcm", "cell": {"a": 8.429, "c": 6.865}, "sites": [["Tl", "4a", 0, 0, 0.25], ["Ga", "4b", 0, 0.5, 0.25], ["Te", "8h", 0.17, 0.67, 0]]}}, "measured": ["Measured at an unlisted temperature: a = 8.429 Å and c = 6.865 Å (Müller et al., Zeitschrift für anorganische und allgemeine Chemie 398, 207, 1973; COD 1527851). The relaxed volume is 4.2% larger. In the measured cell, the relaxed fractional coordinates put every atom within 0.05 Å of its measured place."], "notes_on_the_results": {"notes": ["Relaxed TlGaTe₂: space group I4/mcm, 8 atoms in the primitive cell, 31.76 Å³ per atom, 6.92 g/cm³", "Neighbours: Tl has 2 Tl at 3.44 Å and 8 Te at 3.64 Å. Ga has 4 Te at 2.65 Å [GaTe₄ tetrahedron, angles 99 to 115°]. Te has 2 Ga at 2.65 Å (81° apart) and 4 Tl at 3.64 Å. The shortest Ga–Ga distance is 3.44 Å.", "Formation energy: −0.457 eV per atom, from hcp Tl (space group P6_3/mmc), α-Ga (space group Cmce) and trigonal Te (space group P3_121).", "Magnetism: no moments survive from a start with parallel spins.", "Band gap (r²SCAN): 0.88 eV, direct, at a point near k = (1, 0, 0.07). Here k is in the reciprocal axes of the conventional cell.", "Band gap in r²SCAN, with spin–orbit coupling: 0.68 eV, against 0.88 eV without it. With it the gap is direct, or nearly so.", "In r²SCAN the coupling raises the formation energy by 0.040 eV per atom, to −0.417."]}, "run_times": {"this_calculation": ["r²SCAN single point, 2 runs (8 atoms): 4 s (45 k-points) and 8 s (32 k-points, spin-polarised) on 4 vCPUs.", "r²SCAN relaxation, 2 runs (8 atoms): 14 s (96 k-points, 5 steps) and 43 s (192 k-points, 4 steps) on 4 vCPUs.", "r²SCAN single point with band energies, 3 runs (8 atoms, 96 k-points): from 6 s (bands at 14 k-points) to 9 s (bands at 59 k-points) on 4 vCPUs (AMD EPYC), summing to 22 s.", "r²SCAN+SOC single point with band energies (8 atoms, 45 k-points, bands at 11 k-points): 12 s on 4 vCPUs (AMD EPYC).", "r²SCAN+SOC single point with band energies (8 atoms, 45 k-points, with a search for the band edges over many further k-points): 23 s on 16 vCPUs (Intel Xeon).", "Together these used 13 vCPU-minutes."]}}